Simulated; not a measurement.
{"formula": "LiCrSnCl6", "space_group": "P-31c", "property": "effective masses", "method": {"name": "r²SCAN+U without spin–orbit coupling or phonons, as the bare bands' conductivity masses, averaged over each edge's carriers at 300 K", "program": "The DFT code and BoltzTraP2 26.3.1", "known_error": "We have no test on magnets, whose masses depend strongly on the functional and the U."}, "notes": ["A carrier's mass is the harmonic mean over directions.", "The distance to the next band is the least at one k-point, among the states within 0.1 eV of the edge.", "The masses are averaged over magnetic domains.", "The moments are held in their order, which a real crystal may have lost at 300 K. Another order, even of nearly the same energy, can halve or double a heavy mass.", "These masses can depend strongly on the U, and with the same U two codes differed by a quarter in one of our tests. Real carriers in such a crystal may hop as small polarons, which are left out.", "The remaining notes are on the crystal's structure and ground state.", "In our tests on five chlorides and bromides, the gap in r²SCAN with a U was up to 1.5 eV too narrow.", "r²SCAN+U can choose the wrong magnetic order, or give one to a crystal that really has none."], "values": {"electron_mass_mₑ": 2.3, "electron_masses_by_direction_mₑ": {"in the ab plane": 2.9, "along c": 1.7}, "electron_density_of_states_mass_mₑ": 4.3, "effective_density_of_conduction_states_at_300_K_per_cm3": 2.2e+20, "distance_to_the_next_conduction_band_of_its_spin_eV": 0.02, "hole_mass_mₑ": 0.63, "hole_masses_by_direction_mₑ": {"in the ab plane": 0.64, "along c": 0.61}, "hole_density_of_states_mass_mₑ": 0.59, "effective_density_of_valence_states_at_300_K_per_cm3": 1.1e+19, "distance_to_the_next_valence_band_of_its_spin_eV": 0.21}, "structure": {"cell": {"a": 6.373, "c": 12.058}, "sites": [["Li", "2c", "1/3", "2/3", 0.25], ["Cr", "2d", "2/3", "1/3", 0.25], ["Sn", "2b", 0, 0, 0], ["Cl", "12i", 0.02, 0.3729, 0.6371]], "relaxed_in": "r²SCAN+U (U = 1 eV on Cr)", "starting_structure": "a calculated one from the Alexandria database"}, "ground_state": {"method": "r²SCAN+U", "program": "dft", "energy_above_hull_meV_per_atom": 35, "magnetic_order": "antiferromagnetic"}, "notes_on_the_results": {"notes": ["The magnetic cell is twice as large as the crystal's primitive cell. That folds the bands, so the next band can be the same one, brought from another wavevector."]}, "run_times": {"this_property": ["r²SCAN+U single point with band energies, 9 runs (36 atoms, 54 k-points, spin-polarised): from 40 s (bands at 1 k-point) to 7.8 min (bands at 160 k-points) on 16 vCPUs (Intel Xeon), summing to 34 min.", "BoltzTraP2, band interpolation and Boltzmann transport (36 atoms, 16 bands, 543 irreducible k-points): 15 s on 4 vCPUs (AMD EPYC).", "Together these used 9.0 vCPU-hours."]}}